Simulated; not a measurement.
{"formula": "KRa2BiO5", "space_group": "Immm", "property": "relaxed structure and formation energy", "method": {"name": "r²SCAN", "program": "dft", "known_error": "On oxides and halides in our tests, it missed measured formation enthalpies by 0.07 eV per atom and volumes by 1% on average."}, "notes": ["A learned potential took the relaxation's first steps, and DFT finished it. No distortion of lower symmetry was looked for, except any that an order of spins or orbitals brings, so the crystal may be unstable against one.", "The values with spin–orbit coupling rest on a further run, with no atom moved. All the others leave it out. In our tests on four compounds of Pb, formation energies lay 0.12 eV per atom below measured enthalpies on average without the coupling, and 0.03 below with it.", "The hull is built from a list of measured and predicted phases of these elements, in the same method. Most of those were relaxed by a learned potential and then loosely by DFT, which in a few left the potential's cell as it was.", "Without spin–orbit coupling, which lowers free atoms of Tl, Pb, Bi and Po, the cohesive energy is too high.", "A label such as O1 counts that element's sites, in the structure's order.", "The formation energy is relative to bcc K, bcc Ra, rhombohedral Bi and O₂ molecules.", "Our list of phases has no other structure of this formula, so none was compared.", "Nearly all the compounds of Ra from which the hull is built are copies of like elements' compounds, so a missing competing phase is likelier than usual.", "Radium has no stable isotope, so this crystal is radioactive.", "The gap in r²SCAN is typically 20 to 30% too narrow, by our tests."], "values": {"formation_energy_eV_per_atom": -1.941, "energy_above_hull_meV_per_atom": 10, "cohesive_energy_eV_per_atom": 4.19, "band_gap_eV": 1.8, "gap_is_direct": true, "least_direct_gap_eV": 1.8, "density_g_per_cm3": 7.25, "volume_Å3_per_atom": 19.85, "magnetic_order": "none", "formation_energy_with_spin_orbit_eV_per_atom": -1.892, "band_gap_with_spin_orbit_eV": 1.8, "least_direct_gap_with_spin_orbit_eV": 1.81, "dimensions_of_bonding": 3, "is_polar": false, "nearest_neighbours_Å": {"Bi–O": 2.12, "Ra–O": 2.67, "K–O": 3.25}, "neighbours": {"K": "10 O (8 at 3.25 and 2 at 3.30 Å)", "Ra": "7 O (2 at 2.67, 1 at 2.80 and 4 at 2.88 Å)", "Bi": "6 O (4 at 2.12 and 2 at 2.16 Å) [BiO₆ octahedron, angles 86 to 94°]", "O1": "2 Bi at 2.16 Å (180° apart), 2 Ra at 2.80 Å and 2 K at 3.30 Å", "O2": "1 Bi at 2.12 Å, 3 Ra (1 at 2.67 and 2 at 2.88 Å) and 2 K at 3.25 Å"}, "shortest_distances_of_other_pairs_Å": {"Ra–Bi": 3.54, "K–Bi": 3.94}, "lowest_mixture_of_other_formulas": [{"formula": "KRaBiO4", "space_group": "I4mm", "share_of_atoms": 0.778, "formation_energy_eV_per_atom": -1.786, "structure_is_by_analogy": true}, {"formula": "RaO", "space_group": "Fm-3m", "share_of_atoms": 0.222, "formation_energy_eV_per_atom": -2.527, "structure_is_by_analogy": true}], "energy_above_that_mixture_meV_per_atom": 10}, "structure": {"cell": {"a": 4.316, "b": 6.604, "c": 12.533}, "sites": [["K", "2a", 0, 0, 0], ["Ra", "4j", 0.5, 0, 0.2765], ["Bi", "2c", 0.5, 0.5, 0], ["O", "2d", 0.5, 0, 0.5], ["O", "8l", 0, 0.2178, 0.3759]], "relaxed_in": "r²SCAN", "before_relaxation": {"source": "a guess, made by putting other elements into another crystal's structure, with its cell estimated from like compounds, by learned potentials and a fit to DFT's volumes", "space_group": "Immm", "cell": {"a": 4.383, "b": 6.558, "c": 12.431}, "sites": [["K", "2a", 0, 0, 0], ["Ra", "4j", 0.5, 0, 0.2799], ["Bi", "2c", 0.5, 0.5, 0], ["O", "2d", 0.5, 0, 0.5], ["O", "8l", 0, 0.2175, 0.3714]]}}, "notes_on_the_results": {"notes": ["Through its 7 O, Ra shares faces with 2 Bi, edges with 6 Ra, and corners with 1 Ra and 2 Bi. Through its 6 O, Bi shares faces with 4 Ra, and corners with 4 Ra and 2 Bi (Bi–O–Bi 180°). That count leaves out K.", "The relaxed crystal is itself among the listed phases, one built by analogy with a form of KBa₂BiO₅.", "No moments survive from a start with parallel spins.", "The band gap is direct, at Γ. The valence bands are as high at the zone-boundary point k = (0.5, 0, 0.5), to within 0.01 eV. Here k is in the reciprocal axes of the conventional cell."]}, "run_times": {"relaxation_and_ground_state": ["The learned potential PET-MAD, first guess at the structure, which DFT may not use (9 atoms): 17 s on 4 vCPUs (AMD EPYC).", "r²SCAN single point, 3 runs (9 atoms): from 10 s (45 k-points) to 30 s (48 k-points, spin-polarised) on 4 vCPUs (Intel Xeon), summing to 61 s.", "r²SCAN relaxation (9 atoms, 48 k-points, 7 steps): 79 s on 4 vCPUs (Intel Xeon).", "r²SCAN single point with band energies, 2 runs (9 atoms, 48 k-points): 15 s (bands at 18 k-points) and 24 s (bands at 79 k-points) on 4 vCPUs (Intel Xeon).", "r²SCAN+SOC single point with band energies (9 atoms, 45 k-points, bands at 10 k-points): 75 s on 4 vCPUs (Intel Xeon).", "Together these used 18 vCPU-minutes."]}}